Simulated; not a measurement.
{"formula": "Li6Sr3Ta2O11", "space_group": "Pmma", "property": "dielectric response", "method": {"name": "r²SCAN perturbation theory, at 0 K", "program": "dft", "known_error": "In our tests against measurements, in r²SCAN, electronic permittivities under 5, in transition metals' compounds, were typically 10% off (4 crystals), and static ones under 20 were 4% off (85, mostly measured at room temperature)."}, "notes": ["The indices and the reflectance, at normal incidence, hold well below the gap and above the vibrations, and the polarisability is by Clausius and Mossotti's relation. A single permittivity is a mean over directions, and the single index and the reflectance follow from the mean electronic permittivity. The principal indices are listed lowest first, and the birefringence is their spread.", "Tensors have x along a and y in the plane of a and b, and a Born tensor is that of the atom at its site's listed position, with a row for each direction of the field. An element's sites are numbered in the structure's order.", "The listed frequencies are harmonic, at Γ and transverse, with each degenerate set given once. Stability away from Γ wasn't calculated.", "The values leave out spin–orbit coupling.", "The remaining notes are on the crystal's structure and ground state.", "In a wide-gap oxide of Ti, V, Nb, Ta, Mo or W, the gap in r²SCAN is typically 0 to 15% below the measured edge of absorption, by our tests."], "structure": {"cell": {"a": 10.566, "b": 8.329, "c": 5.816}, "sites": [["Li", "4g", 0, 0.3561, 0], ["Li", "4k", 0.25, 0.1457, 0.15], ["Li", "4k", 0.25, 0.315, 0.7813], ["Sr", "2e", 0.25, 0, 0.6166], ["Sr", "4h", 0, 0.2633, 0.5], ["Ta", "2a", 0, 0, 0], ["Ta", "2f", 0.25, 0.5, 0.2616], ["O", "2f", 0.25, 0.5, 0.9414], ["O", "4i", 0.1071, 0, 0.2813], ["O", "4j", 0.061, 0.5, 0.2511], ["O", "4k", 0.25, 0.3014, 0.4297], ["O", "8l", 0.1105, 0.1739, 0.8684]], "relaxed_in": "r²SCAN", "starting_structure": "a measured one from the Crystallography Open Database"}, "values": {"static_permittivity": 13.9, "electronic_permittivity": 3.46, "ionic_permittivity": 10.4, "refractive_index": 1.86, "principal_refractive_indices": [1.839, 1.867, 1.872], "birefringence": 0.033, "reflectance_below_the_gap": 0.09, "electronic_polarisability_Å3_per_formula_unit": 27.5, "static_permittivity_tensor": [[19.4, 0, 0], [0, 10.7, 0], [0, 0, 11.7]], "electronic_permittivity_tensor": [[3.5, 0, 0], [0, 3.38, 0], [0, 0, 3.49]], "born_charges_e": [{"site": "Li1", "mean": 1.02, "tensor": [[0.94, 0, 0.27], [0, 1.21, 0], [0.2, 0, 0.92]]}, {"site": "Li2", "mean": 1.03, "tensor": [[1.25, 0, 0], [0, 0.99, 0.18], [0, 0.13, 0.85]]}, {"site": "Li3", "mean": 1.13, "tensor": [[1.1, 0, 0], [0, 1.1, -0.12], [0, 0.18, 1.18]]}, {"site": "Sr1", "mean": 2.65, "tensor": [[2.73, 0, 0], [0, 2.15, 0], [0, 0, 3.07]]}, {"site": "Sr2", "mean": 2.46, "tensor": [[2.24, 0, -0.33], [0, 2.49, 0], [-0.19, 0, 2.64]]}, {"site": "Ta1", "mean": 5.59, "tensor": [[5.69, 0, 0.15], [0, 5.27, 0], [-0.07, 0, 5.83]]}, {"site": "Ta2", "mean": 4.59, "tensor": [[5.72, 0, 0], [0, 4.1, 0], [0, 0, 3.95]]}, {"site": "O1", "mean": -1.96, "tensor": [[-1.49, 0, 0], [0, -1.37, 0], [0, 0, -3.0]]}, {"site": "O2", "mean": -2.34, "tensor": [[-2.34, 0, -0.97], [0, -1.62, 0], [-0.84, 0, -3.06]]}, {"site": "O3", "mean": -2.22, "tensor": [[-3.17, 0, 0.02], [0, -1.95, 0], [0.03, 0, -1.54]]}, {"site": "O4", "mean": -2.04, "tensor": [[-1.75, 0, 0], [0, -2.64, 1.01], [0, 0.75, -1.73]]}, {"site": "O5", "mean": -2.24, "tensor": [[-2.3, -0.59, 0.38], [-0.52, -2.33, 0.47], [0.42, 0.43, -2.09]]}], "infrared_active_frequencies_cm-1": [63, 101, 103, 127, 135, 135, 137, 141, 145, 148, 155, 156, 175, 184, 224, 239, 245, 249, 253, 262, 270, 283, 297, 301, 309, 313, 318, 330, 336, 340, 356, 377, 377, 385, 390, 409, 433, 434, 466, 479, 487, 499, 499, 512, 516, 534, 545, 567, 572, 615, 630, 666, 693, 699, 805], "permittivity_that_each_adds": [0.25, 0.02, 0.36, 0.22, 0.43, 0.1, 0.02, 0.27, 0.18, 0.02, 0.06, 0.94, 0.09, 0.56, 0.94, 0.08, 0.01, 0.02, 0.58, 0.04, 0.0, 0.07, 0.01, 0.03, 0.99, 0.0, 0.87, 0.77, 0.29, 0.06, 0.19, 0.0, 0.51, 0.0, 0.04, 0.02, 0.0, 0.34, 0.05, 0.01, 0.0, 0.04, 0.05, 0.12, 0.04, 0.02, 0.16, 0.09, 0.24, 0.0, 0.0, 0.05, 0.11, 0.06, 0.02], "other_optical_frequencies_cm-1": [88, 95, 98, 101, 109, 113, 124, 125, 127, 136, 148, 151, 157, 160, 183, 188, 206, 209, 215, 221, 228, 228, 243, 258, 261, 266, 272, 279, 290, 290, 310, 314, 315, 318, 327, 337, 341, 366, 370, 378, 382, 386, 397, 399, 402, 405, 410, 410, 436, 437, 441, 459, 461, 463, 472, 472, 503, 505, 505, 521, 528, 546, 560, 562, 587, 593, 597, 627, 629, 688, 692, 755, 755, 806], "highest_polar_longitudinal_frequency_cm-1": 825}, "ground_state": {"method": "r²SCAN", "program": "dft", "energy_above_hull_meV_per_atom": 0, "magnetic_order": "none"}, "notes_on_the_results": {"notes": ["Of the 10.4 that the ions add to the mean permittivity, 0.99 comes from the vibration at 309 cm⁻¹ (kinetic energy 77% O and 15% Ta), 0.94 from that at 156 cm⁻¹ (43% Sr, 25% O, 18% Ta and 14% Li) and 0.94 from that at 224 cm⁻¹ (49% O and 36% Li). The lowest vibration that adds 0.1 or more is at 63 cm⁻¹ (38% Sr, 31% O and 29% Ta), and adds 0.25. The polar vibrations' mean frequency, weighted by what each adds and taken over inverse squares, is 187 cm⁻¹.", "The lowest optical vibration's kinetic energy is 38% Sr, 31% O and 29% Ta, and the highest one's 90% O.", "The structure's symmetry forbids piezoelectricity."]}, "run_times": {"this_property": ["r²SCAN DFPT Γ-point phonons, permittivity and Born charges with their ground state (44 atoms, 24 k-points, further k-points of its own for the field's response): 1.9 min on 16 vCPUs (AMD EPYC)."]}}